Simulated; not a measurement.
{"formula": "Ti3Ge", "space_group": "Pm-3n", "property": "relaxed structure and formation energy", "method": {"name": "r²SCAN", "program": "dft", "known_error": "On alloys and other crystals with few anions or none in our tests, it missed measured formation enthalpies by 0.05 eV per atom and volumes by 1.5% on average. Its competing phases and elements may have used any of our builds. Put on one zero, their energies agreed within 0.13 meV per atom in nine of ten, but about one magnetic run in fifty ended in another state."}, "notes": ["A learned potential took the relaxation's first steps, and DFT finished it. No distortion of lower symmetry was looked for, except any that an order of spins or orbitals brings, so the crystal may be unstable against one.", "The hull is built from a list of measured and predicted phases of these elements, in the same method. Most of those were relaxed by a learned potential and then loosely by DFT, which in a few left the potential's cell as it was.", "In our tests the cohesive energies of 22 transition metals missed by 0.4 eV per atom on average, and a compound carries its elements' errors in proportion.", "The states at the Fermi level are averaged over about 0.1 eV.", "The formation energy is relative to ω-Ti (lower in r²SCAN than its usual form) and diamond Ge."], "caution": "Some of these results are doubtful; see the notes after them.", "structure": {"cell": {"a": 5.042}, "sites": [["Ti", "6c", 0.25, 0, 0.5], ["Ge", "2a", 0, 0, 0]], "relaxed_in": "r²SCAN", "before_relaxation": {"source": "a calculated one from the Alexandria database", "space_group": "Pm-3n", "cell": {"a": 5.045}, "sites": [["Ti", "6c", 0.25, 0, 0.5], ["Ge", "2a", 0, 0, 0]]}}, "values": {"formation_energy_eV_per_atom": -0.441, "energy_above_hull_meV_per_atom": 62, "cohesive_energy_eV_per_atom": 4.92, "band_gap_eV": 0.0, "states_at_fermi_level_per_eV_per_atom": 1.05, "unenhanced_sommerfeld_coefficient_mJ_per_K2_per_mol_of_atoms": 2.47, "density_g_per_cm3": 5.6, "volume_Å3_per_atom": 16.02, "magnetic_order": "ferromagnetic", "kind_of_order_is_decided_in_this_method": false, "net_moment_μB_per_formula_unit": 1.63, "dimensions_of_bonding": 3, "is_polar": false, "nearest_neighbours_Å": {"Ti–Ti": 2.52, "Ti–Ge": 2.82}, "neighbours": {"Ti": "10 Ti (2 at 2.52 and 8 at 3.09 Å) and 4 Ge at 2.82 Å", "Ge": "12 Ti at 2.82 Å [icosahedron]"}, "lowest_mixture_of_other_formulas": [{"formula": "Ti2Ge", "space_group": "P-62m", "share_of_atoms": 0.75, "formation_energy_eV_per_atom": -0.67, "structure_is_from": "Alexandria"}, {"formula": "Ti", "share_of_atoms": 0.25}], "energy_above_that_mixture_meV_per_atom": 62}, "notes_on_the_results": {"notes": ["Another structure of this formula, one built by analogy in space group P4_2/n, lies 55 meV per atom below the crystal. That structure has a formation energy of −0.496 eV per atom and 16.9 Å³ per atom, and is listed with 32 atoms in its primitive cell. On its own mesh of k-points, that structure's gap is zero in r²SCAN.", "Another structure of this formula, one from the Materials Project in space group I-4, lies 45 meV per atom below the crystal.", "The magnetic order is undecided, since the lowest states are too close to rank with confidence. DFT often gives a metal weak moments that the real one lacks, so this one's may not be real."]}, "run_times": {"relaxation_and_ground_state": ["The learned potential PET-MAD, first guess at the structure, which DFT may not use (8 atoms): 14 s on 4 vCPUs (AMD EPYC).", "r²SCAN single point, 10 runs: from 5 s (8 atoms, 256 k-points, light settings) to 37 s (16 atoms, 128 k-points, spin-polarised, light settings) on 4 vCPUs (Intel Xeon), summing to 3.1 min.", "r²SCAN single point, 3 runs (16 atoms, spin-polarised): from 8 s (128 k-points, light settings) to 41 s (432 k-points) on 16 vCPUs (Intel Xeon), summing to 66 s.", "r²SCAN relaxation, 2 runs (spin-polarised, 4 steps): 9 s (8 atoms, 500 k-points) and 26 s (16 atoms, 144 k-points) on 16 vCPUs (Intel Xeon).", "r²SCAN single point (8 atoms, 256 k-points, spin-polarised, light settings): 4.9 min on 4 vCPUs (Intel Xeon).", "r²SCAN single point with band energies, 2 runs (8 atoms, 864 k-points, bands at 78 k-points, spin-polarised): 8 to 10 s each on 16 vCPUs (Intel Xeon).", "Together these used 65 vCPU-minutes."]}}